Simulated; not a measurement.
{"material": "amorphous Ti₆₁Hf₃₉ oxide", "nominal_atomic_percent": {"Hf": 13.0, "O": 66.67, "Ti": 20.33}, "how_its_cells_were_made": "The learned potential PET-MAD-S 1.6 cooled 6 melts of about 100 atoms (starting temperature 3800 to 4100 K) at 83 to 91 K/ps, with its pressure corrected to DFT's, to 45% of their starting temperature, and then to 300 K in a few ps. VASP, in r²SCAN+rVV10 without spin, then relaxed each glass's atoms and volume at 0 K. Springs kept the hot anions from pairing. So fast a quench leaves more disorder than a real glass has, and the composition may really crystallise or unmix.", "cell": "Number 2 of 6. One cell's values scatter about the glass's.", "atoms_in_the_cell": {"Hf": 13, "O": 66, "Ti": 20}, "structure": {"method": "A learned potential's quench, last relaxed in r²SCAN+rVV10 by our DFT code.", "cubic_cell_side_angstrom": 10.415, "positions_angstrom": {"Hf": [[6.78, 0.98, 2.53], [7.86, 8.7, 1.18], [8.77, 9.35, 4.41], [4.74, 4.93, 8.24], [2.12, 2.64, 7.68], [3.1, 10.29, 9.57], [4.88, 2.52, 4.98], [1.91, 4.21, 3.02], [6.95, 6.06, 6.04], [5.28, 8.56, 8.11], [1.96, 7.99, 3.49], [4.43, 2.61, 1.04], [7.72, 0.39, 8.43]], "O": [[5.46, 0.15, 8.79], [1.62, 1.55, 9.45], [3.99, 9.04, 3.3], [9.15, 6.99, 8.42], [3.0, 6.0, 3.12], [1.28, 3.98, 8.98], [5.6, 6.9, 4.72], [3.0, 8.9, 7.79], [8.12, 7.78, 5.85], [6.71, 2.23, 4.11], [0.5, 5.07, 4.18], [2.52, 3.57, 1.13], [8.46, 2.51, 2.48], [10.01, 0.66, 4.38], [3.4, 1.0, 7.86], [1.58, 2.08, 3.35], [2.64, 7.34, 5.34], [8.27, 5.08, 2.54], [6.98, 7.25, 0.23], [1.45, 9.32, 10.13], [10.37, 7.97, 4.28], [3.99, 3.32, 6.94], [6.72, 9.8, 4.24], [5.72, 6.71, 7.52], [0.6, 6.73, 2.23], [4.51, 1.55, 3.06], [0.76, 5.8, 6.87], [4.81, 9.26, 6.21], [0.17, 3.54, 1.89], [0.85, 3.1, 6.2], [4.81, 5.69, 10.07], [9.1, 2.99, 5.1], [9.25, 4.54, 7.6], [8.26, 7.73, 2.96], [6.82, 2.17, 8.95], [7.39, 4.51, 10.3], [3.63, 3.93, 4.13], [7.24, 8.91, 8.06], [1.38, 6.85, 9.26], [5.3, 6.89, 2.14], [3.41, 1.15, 5.28], [9.83, 8.47, 0.62], [1.61, 9.88, 2.53], [9.43, 3.05, 10.0], [8.62, 5.41, 4.98], [2.71, 7.84, 1.42], [2.02, 9.7, 4.8], [8.87, 2.0, 7.62], [9.7, 9.99, 8.54], [3.62, 0.78, 0.79], [4.37, 3.12, 9.41], [6.05, 9.57, 1.66], [6.26, 2.01, 1.01], [3.24, 5.94, 7.64], [9.97, 5.56, 0.18], [0.17, 1.18, 1.0], [6.67, 4.42, 7.5], [0.52, 8.39, 6.86], [4.37, 8.62, 10.0], [8.74, 10.27, 6.3], [1.11, 0.83, 6.88], [8.6, 10.32, 2.54], [8.17, 10.37, 10.38], [6.16, 4.51, 4.77], [5.95, 1.62, 6.5], [5.3, 4.4, 2.07]], "Ti": [[2.08, 7.21, 7.01], [2.71, 0.56, 3.44], [7.85, 3.72, 3.97], [9.23, 8.43, 7.35], [10.21, 4.59, 5.89], [2.61, 10.21, 6.4], [1.12, 7.56, 0.48], [10.17, 10.15, 10.26], [4.56, 8.4, 1.44], [6.15, 5.7, 0.75], [0.97, 2.92, 0.09], [4.72, 5.47, 3.49], [9.87, 1.45, 6.13], [9.6, 6.5, 3.44], [10.13, 1.61, 2.71], [8.01, 3.52, 8.61], [8.97, 4.26, 0.97], [5.15, 1.87, 8.06], [5.31, 8.74, 4.6], [10.38, 5.68, 8.74]]}}, "density": {"method": "The volume that VASP's r²SCAN+rVV10 gave after the learned potential's quench.", "known_error": "It was 4% from the measured density (root mean square) in 45 oxide glasses and dense films.", "g_per_cm3": 6.37}, "thermal_conductivity": {"method": "Calculated by the harmonic theory of Allen and Feldman, in r²SCAN+rVV10 without spin, by our plane-wave PAW DFT code. That relaxed the cell's atoms again at its volume, to 0.003 eV/Å, and found its force constants by perturbation theory, at 500 eV and Γ. They were interpolated to 4×4×4 wavevectors, with the long-ranged forces of the Born charges. A mode's diffusivity sums its couplings to the others by the heat flux, and we gave that sum's delta function a Gaussian's standard deviation of 1.2 meV, which is four spacings of the lower half of the modes. The modes have Bose–Einstein statistics, and the structure is frozen at every temperature. Anharmonicity, the long free paths of sound waves, any electrons' heat and a film's interfaces are left out.", "known_error": "It usually reads low, and it failed its check on films. For about 55 bulk oxide glasses at room temperature, it gave a median 0.8 of the measured value, and 0.65 to 1.1 for eight in ten. About a quarter of those were measured as diffusivities, which we multiplied by our own heat capacities. For 19 oxide and nitride films the median was 0.8 too, but that range was 0.5 to 1.6, and it predicted the changes between one laboratory's films no better than assuming none. In–Zn and In–Ga–Zn oxides read 0.45 to 0.75, and no oxide of Hf or Zr could be checked. Other temperatures are nearly unchecked, and the cold values can be much lower still, as Si₃N₄'s was at 100 K.", "cautions": ["Some of these results are doubtful; see the notes after them."], "at_300_k_w_per_m_k": 1.03, "along_x_y_and_z_at_300_k_w_per_m_k": [0.963, 1.05, 1.07], "by_temperature_w_per_m_k": {"100 K": 0.445, "150 K": 0.658, "200 K": 0.822, "250 K": 0.943, "300 K": 1.03, "400 K": 1.14, "500 K": 1.2, "600 K": 1.24}, "notes_on_the_results": {"cautions": ["In this cell, some interpolated modes away from Γ are imaginary, and are left out."]}}, "dielectric_response": {"method": "Perturbation theory in r²SCAN+rVV10 by our DFT code, on a shifted 2×2×2 mesh, with the ions' part from the harmonic modes at Γ. One soft mode can dominate that part in a cell.", "known_error": "These weren't themselves checked against measurements. In 356 oxide cells both constants were a median 2% above those of a method in VASP, whose static constant erred by about 25% against measured oxides. That one was 1.6 to 1.8 times too high for five of nine films with much La or Zr, and only 0.4 to 0.6 of the four highest measured constants, those of Nb₂O₅, SrTa₂O₆, LaLuO₃ and a bismuth borate.", "electronic_dielectric_constant": 5.23, "static_dielectric_constant": 26.3, "mean_born_charges_e": {"Hf": 5.32, "O": -2.6, "Ti": 5.13}}, "run_times": ["r²SCAN+rVV10 relaxation, perturbation theory with a field and Allen–Feldman sums in our DFT code (99 atoms): 654 s on 16 vCPUs (AMD EPYC)."]}